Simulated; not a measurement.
{"formula": "Ca5Ni2As", "space_group": "I4/mcm", "property": "electric field gradients and quadrupole couplings", "method": {"name": "r²SCAN", "program": "our DFT code", "known_error": "In our tests on 74 crystals, 83 quadrupole couplings of various elements lay typically 10% from the measured ones, and within 25% four times in five, though small ones can be far off."}, "notes": ["The gradients are for atoms at rest. Vzz is the tensor's principal value of largest size. A coupling is the size of eQVzz/h, for the isotope's tabulated quadrupole moment Q (Stone, IAEA, INDC(NDS)-0833, 2021). A site's number counts its element's sites in the structure's order.", "The gradient at Ni is less sure than the known error says. In our repeats of gradients over 0.3 × 10²¹ V/m² that passed our other checks, our DFT code's and VASP's sizes differed by over a quarter at 17 of 48 sites of Ni and 12 of 44 of Ir, against 4% of all others."], "caution": "Some of these results are doubtful; see the notes after them.", "values": {"sites": {"Ca1": {"Vzz_1e21_V_per_m2": 4.28, "asymmetry": 0.0, "isotope": "43Ca", "quadrupole_coupling_size_MHz": 4.23, "highest_NQR_line_MHz": 0.906}, "Ca2": {"Vzz_1e21_V_per_m2": -1.29, "asymmetry": 0.38, "isotope": "43Ca", "quadrupole_coupling_size_MHz": 1.27, "highest_NQR_line_MHz": 0.269}, "Ni": {"Vzz_1e21_V_per_m2": 2.21, "asymmetry": 0.71, "isotope": "61Ni", "quadrupole_coupling_size_MHz": 8.67, "highest_NQR_line_MHz": 4.69}, "As": {"Vzz_1e21_V_per_m2": 3.21, "asymmetry": 0.0, "Vzz_axis": "along c", "isotope": "75As", "quadrupole_coupling_size_MHz": 24.1, "highest_NQR_line_MHz": 12.1}}}, "structure": {"cell": {"a": 7.484, "c": 14.381}, "sites": [["Ca", "4c", 0, 0, 0], ["Ca", "16l", 0.1774, 0.6774, 0.1401], ["Ni", "8h", 0.3938, 0.8938, 0], ["As", "4a", 0, 0, 0.25]], "relaxed_in": "r²SCAN", "starting_structure": "a calculated one, made by putting other elements into a structure from the Materials Project or the Crystallography Open Database and relaxing it with the learned potential PET-OMat"}, "ground_state": {"method": "r²SCAN", "program": "our DFT code", "energy_above_hull_meV_per_atom": 69, "magnetic_order": "none"}, "notes_on_the_results": {"notes": ["By Löwdin's projections, As's p orbital along the axis of Vzz holds 1.40 electrons, and the two across it 1.45 each on average. These counts move charge from anions to cations, so they compare only between sites with like neighbours, and to about 0.03 electron. In our tests an imbalance of under 0.2 electron followed the gradient poorly.", "At Ca1, Ca2 and Ni, a coarser mesh of k-points may change the gradient by up to a quarter, or by 0.04 × 10²¹ V/m² where it is small."]}, "run_times": {"this_property": ["Our DFT code, r²SCAN single point with electric field gradients (16 atoms, 432 k-points): 19 s on 16 vCPUs (AMD EPYC).", "Our DFT code, r²SCAN single point with electric field gradients (16 atoms, 245 k-points): 35 s on 4 vCPUs (AMD EPYC).", "Our DFT code, r²SCAN single point (16 atoms, 245 k-points): 51 s on 4 vCPUs (AMD EPYC).", "Together these used 11 vCPU-minutes."]}}